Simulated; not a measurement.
{"formula": "MgCd3Te4", "space_group": "P-43m", "property": "point defect", "of": {"defect": "Al on Mg's site"}, "method": {"name": "r²SCAN+rVV10 supercell at one k-point, searched from several starting structures in PBEsol, corrected for its size, and set against HSE06's band edges", "program": "VASP 6.6.1, with our DFT code for the band edges and the permittivity, and pydefect 0.10.1 for the correction", "known_error": "Twenty donors' levels were 0.15 eV from measured ones on average, but the seven deeper than 0.1 eV were 0.4 off and the worst 1.4; formation energies were 0.5 eV off for Schottky and Frenkel pairs, nearly all in halides, and a like calculation of neutral oxygen vacancies was 0.8 eV off."}, "notes": ["Charges from +1 to −1 were calculated, in a supercell of 48 atoms whose images lie 11.3 Å apart. There, at one mean-value k-point, away from Γ, VASP relaxed nine defect structures with PBEsol, and then, with r²SCAN+rVV10, the best at each charge that the defect held. A relaxation stops, often at its first step in the second functional, once it is predicted to gain under 4 meV more in the first or 8 meV in the second, and that gain is counted. One that runs out of steps may have up to 50 meV left. The size correction (after Kumagai and Oba) uses a static permittivity of 9.5.", "A DX centre isn't ruled out, since the search has missed that deep state of charge −1 in other such donors. Only the nearest neighbours are listed, so longer bonds may be left out.", "The remaining notes are on the crystal's structure and ground state.", "The gap in r²SCAN+rVV10 is typically 20 to 30% too narrow, by our tests.", "With spin–orbit coupling a gap in r²SCAN+rVV10 is usually too narrow, so it needn't be nearer the real one than the gap without."], "values": {"host_band_gap_eV": 2.0, "stable_charges": [1, 0], "transition_levels": [{"charges": "+1/0", "above_valence_band_eV": 1.98, "below_conduction_band_eV": 0.02, "kind": "shallow donor"}], "formation_energy_with_fermi_level_at_valence_band_top_eV": {"+1": -1.1, "0": 0.88, "-1": 3.62}, "formation_energy_with_fermi_level_in_mid_gap_eV": -0.1, "growth_for_these_energies": {"favours_the_defect": "most", "chemical_potentials_from_elements_at_0_K_eV": {"Al": 0.0, "Mg": -1.11}, "in_equilibrium_with": ["elemental Al", "solid CdTe from the Materials Project", "solid CdAl₂Te₄ from the Materials Project"]}}, "structure": {"cell": {"a": 6.496}, "sites": [["Mg", "1a", 0, 0, 0], ["Cd", "3c", 0, 0.5, 0.5], ["Te", "4e", 0.2472, 0.2472, 0.2472]], "relaxed_in": "r²SCAN+rVV10", "starting_structure": "an ordered model of a disordered alloy, made by putting other elements into a structure from the Materials Project or the Crystallography Open Database and relaxing it with the learned potential PET-OMat"}, "ground_state": {"method": "r²SCAN+rVV10", "program": "our DFT code", "energy_above_hull_meV_per_atom": 2, "magnetic_order": "none"}, "repeats": [{"of": "the study of a defect", "report": ["With r²SCAN+rVV10, our DFT code recomputed the charge states that are stable or nearly so, on VASP's structures, with its own PAW files and elemental energies. The conditions of growth, the permittivity and HSE06's shift of the band edges weren't recomputed. Our DFT code's orbitals weren't examined, so VASP's runs decide which states count, and which of them move with a band edge. VASP's values are in brackets. Counting from the valence-band top, it has (+1/0) shallow, about 0.021 eV from the conduction-band bottom by a hydrogen-like model (shallow, about 0.021 eV from the conduction-band bottom by a hydrogen-like model). The defect's formation energy in mid-gap is −0.12 eV (−0.10 eV). A shallow level comes from our DFT code's own mass, but the search for a deeper state wasn't repeated.", "VASP finds no acceptor level, and the states that our DFT code repeated give none. A shallow level is a hydrogen-like estimate from our DFT code's own mass, and the search for a deeper state wasn't repeated."], "run_times": {"this_calculation": ["Our DFT code, r²SCAN+rVV10 single point, 2 runs (48 atoms, 1 k-point): 15 s and 30 s (charged cell) on 4 vCPUs (AMD EPYC).", "pydefect, finite-size charge corrections: 2 s on 4 vCPUs (AMD EPYC).", "Our DFT code, r²SCAN+rVV10 single point with band energies, 2 runs (8 atoms, 5×5×5 k-mesh): 7 s (bands at 4 k-points) and 10 s (bands at 26 k-points) on 4 vCPUs (AMD EPYC).", "Together these used 4.3 vCPU-minutes."]}}], "notes_on_the_results": {"notes": ["Aligned by the mean electrostatic potential, HSE06's valence-band top lies 0.23 eV below r²SCAN+rVV10's, and its conduction-band bottom 0.15 eV above r²SCAN+rVV10's, whose gap is 1.61 eV with the supercell's settings. These values leave out spin–orbit coupling, which narrows the ground state's gap by 0.26 eV. Unless it is said below, a deep level stays put while those edges move, so its depth changes by that edge's shift.", "The level (+1/0) is shallow: no deeper state of its electron was found by a search that began in PBEsol, and a hydrogen-like model with a calculated band mass of 0.14 free-electron masses binds it by roughly 0.021 eV. No negative state was found to be stable in the gap (though the crossing (+1/−1) lies only 0.36 eV inside the conduction band).", "At a charge of +1, it has 4 Te at 2.65 Å, where Mg had 4 Te at 2.78 Å.", "At a charge of −1 it or the atoms near it can rearrange, but the best such structure that was found misses being stable by 0.75 eV where it comes nearest: it has 3 Te at 2.83 to 2.86 Å and 3 Cd at 3.08 to 3.21 Å, where Mg had 4 Te at 2.78 Å, and lies 2.0 Å off the site.", "These energies put the crystal 2 meV per atom above its competing phases of other formulas, which is within the functional's error, so it is taken as level with them, which narrows the chemical potentials' range or fixes them.", "With the Fermi level less than 1.10 eV above the valence-band top its energy is below zero, so it would form until it had pushed the Fermi level back."]}, "run_times": {"this_property": ["Our DFT code, r²SCAN single point, 2 runs (8 atoms): 6 s (32 k-points) and 10 s (128 k-points) on 4 vCPUs (AMD EPYC).", "Our DFT code, r²SCAN single point with band energies, 3 runs (8 atoms): from 8 s (32 k-points, bands at 8 k-points) to 9 s (32 k-points, bands at 19 k-points) on 4 vCPUs (AMD EPYC), summing to 25 s.", "Our DFT code, HSE06 single point with band energies (8 atoms, 32 k-points, bands at 1 k-point): 18 s on 16 vCPUs (AMD EPYC).", "Our DFT code, r²SCAN DFPT Γ-point phonons, permittivity and Born charges with their ground state (8 atoms, 54 k-points, 54-point k-mesh for the density and further k-points of its own for the field's response): 40 s on 16 vCPUs (AMD EPYC).", "pydefect, finite-size charge corrections, 11 runs: 2 s each on 4 vCPUs, summing to 22 s.", "Its runs, timed or not, include those on the perfect crystal, and any on an element, but not those behind its hull of competing phases."]}}